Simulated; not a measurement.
{"formula": "BaAg3Sn", "space_group": "Imma", "property": "Bader charges", "method": {"name": "r²SCAN, with Bader's analysis of the density", "program": "our DFT code", "known_error": "In our tests on over 100 crystals, our DFT code's and VASP's mean charges of an element differed by 0.01 e in the median, and by about 0.3 e at most, in perchlorates, where our DFT code's match a calculation with all the electrons."}, "notes": ["Sites are numbered by element in the order of the structure's list, and are given only where an element's atoms differ by 0.05 e or more.", "A Bader charge is not an oxidation state: in a salt it's usually smaller, and in an alloy it also counts how the atoms share the space.", "Our own script averages the atoms' charges, and gives any maximum of the density on a bond between two like atoms of a non-metal or metalloid to those atoms.", "Electrons between the atoms, as in an electride, count as an atom's unless the density has a maximum there.", "The values leave out spin–orbit coupling."], "caution": "The crystal's structure or ground state is in some doubt; see the notes after the results.", "structure": {"cell": {"a": 5.737, "b": 10.159, "c": 9.376}, "sites": [["Ba", "4e", 0, 0.25, 0.4522], ["Ag", "4e", 0, 0.25, 0.8397], ["Ag", "8g", 0.25, 0.5228, 0.25], ["Sn", "4a", 0, 0, 0]], "relaxed_in": "r²SCAN", "starting_structure": "a calculated one from the Alexandria database"}, "values": {"mean_charges_e": {"Ba": 1.33, "Ag": -0.36, "Sn": -0.27}, "charges_of_unlike_sites_e": {"Ag1": -0.3, "Ag2": -0.38}, "mean_basin_volumes_Å3": {"Ba": 30.6, "Ag": 24.8, "Sn": 31.8}}, "ground_state": {"method": "r²SCAN", "program": "our DFT code", "energy_above_hull_meV_per_atom": 99, "magnetic_order": "none"}, "notes_on_the_results": {"notes": ["The remaining notes are on the crystal's structure and ground state.", "Another structure of this formula, one from Alexandria in space group I4mm, lies 38 meV per atom below the crystal."]}, "run_times": {"this_property": ["Our DFT code, r²SCAN single point with Bader charges (10 atoms, 360 k-points): 81 s on 4 vCPUs (Intel Xeon)."]}}